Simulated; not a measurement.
{"formula": "KNaHfBr6", "space_group": "P-31c", "property": "spin–orbit splittings at the band edges", "method": {"name": "r²SCAN with spin–orbit coupling", "program": "dft", "known_error": "In our tests on 11 semiconductors with no atom heavier than tellurium, r²SCAN's split-off energies were typically 5% under the measured ones (in Carrier and Wei, arXiv:cond-mat/0403409), while its gaps are usually too narrow, and its spin splittings have had only one test against measurement (Sakano et al., arXiv:1205.3005)."}, "notes": ["The bands, and so the gap, were made self-consistent with spin–orbit coupling, with no atom moved.", "The crystal has an inversion, which with time reversal keeps every level twofold, so no band's spins are split.", "The remaining notes are on the crystal's structure and ground state.", "The gap of a halide in r²SCAN+rVV10 is typically 25 to 35% too narrow, by our tests.", "With spin–orbit coupling a gap in r²SCAN+rVV10 is usually too narrow, so it needn't be nearer the real one than the gap without."], "structure": {"cell": {"a": 7.251, "c": 13.263}, "sites": [["K", "2b", 0, 0, 0], ["Na", "2c", "1/3", "2/3", 0.25], ["Hf", "2d", "2/3", "1/3", 0.25], ["Br", "12i", 0.0315, 0.3837, 0.635]], "relaxed_in": "r²SCAN+rVV10", "starting_structure": "a calculated one from the Alexandria database"}, "values": {"r²SCAN_gap_without_the_coupling_eV": 3.85, "r²SCAN_gap_with_the_coupling_eV": 3.72, "valence_top_at": "Γ", "conduction_bottom_at": "Γ", "valence_spin_splitting_meV": 0, "valence_spin_splitting_coefficient_α_eV_Å": 0, "conduction_spin_splitting_meV": 0, "conduction_spin_splitting_coefficient_α_eV_Å": 0}, "ground_state": {"method": "r²SCAN+rVV10", "program": "dft", "energy_above_hull_meV_per_atom": 28, "magnetic_order": "none"}, "notes_on_the_results": {"notes": ["Without the coupling, neither edge is a threefold level that lies clear of the other bands, so no split-off energy is given."]}, "run_times": {"this_property": ["r²SCAN single point, 2 runs (18 atoms): 18 s (75 k-points) and 21 s (32 k-points) on 4 vCPUs (Intel Xeon).", "r²SCAN single point with band energies, 2 runs (18 atoms, 32 k-points): 8 s (bands at 22 k-points) and 10 s (bands at 25 k-points) on 16 vCPUs (Intel Xeon).", "r²SCAN+SOC single point with band energies (18 atoms, 32 k-points, with a search for the band edges over many further k-points): 14 s on 16 vCPUs (AMD EPYC).", "Together these used 11 vCPU-minutes."]}}